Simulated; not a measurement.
{"formula": "Li2AcRhH8", "space_group": "P-3m1", "property": "Bader charges", "method": {"name": "r²SCAN, with Bader's analysis of the density", "program": "our DFT code", "known_error": "In our tests on over 100 crystals, our DFT code's and VASP's mean charges of an element differed by 0.01 e in the median, and by about 0.3 e at most, in perchlorates, where our DFT code's match a calculation with all the electrons."}, "notes": ["Sites are numbered by element in the order of the structure's list, and are given only where an element's atoms differ by 0.05 e or more.", "A Bader charge is not an oxidation state: in a salt it's usually smaller, and in an alloy it also counts how the atoms share the space.", "Our own script averages the atoms' charges, and gives any maximum of the density on a bond between two like atoms of a non-metal or metalloid to those atoms.", "The values leave out spin–orbit coupling.", "The remaining notes are on the crystal's structure and ground state.", "The gap in r²SCAN is typically 20 to 30% too narrow, by our tests."], "structure": {"cell": {"a": 4.588, "c": 6.521}, "sites": [["Li", "2d", "1/3", "2/3", 0.3968], ["Ac", "1a", 0, 0, 0], ["Rh", "1b", 0, 0, 0.5], ["H", "2d", "1/3", "2/3", 0.0694], ["H", "6i", 0.167, 0.833, 0.6484]], "relaxed_in": "r²SCAN", "starting_structure": "a calculated one from the Alexandria database"}, "values": {"mean_charges_e": {"Li": 0.89, "Ac": 2.1, "Rh": -0.07, "H": -0.48}, "charges_of_unlike_sites_e": {"H1": -0.72, "H2": -0.39}, "mean_basin_volumes_Å3": {"Li": 3.5, "Ac": 24.4, "Rh": 17.2, "H": 8.8}}, "ground_state": {"method": "r²SCAN", "program": "our DFT code", "energy_above_hull_meV_per_atom": 0, "magnetic_order": "none"}, "run_times": {"this_property": ["Our DFT code, r²SCAN single point with Bader charges (12 atoms, 384 k-points): 22 s on 4 vCPUs (Intel Xeon)."]}}